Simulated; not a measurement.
{"formula": "InAlO3", "space_group": "P6_3/mmc", "property": "electronic permittivity and Born charges", "method": {"name": "HSE06 perturbation theory, with the ions held, on the structure from r²SCAN", "program": "dft", "known_error": "In our tests of HSE06 on 19 crystals without moments, the electronic permittivity was typically 2% from the measured one, and at worst 35% too low."}, "notes": ["The indices and the reflectance, at normal incidence, hold well below the gap and above the vibrations, and the polarisability is by Clausius and Mossotti's relation. A single permittivity is a mean over directions, and the single index and the reflectance follow from the mean electronic permittivity. The principal indices are listed lowest first, and the birefringence is their spread.", "Tensors have x along a and y in the plane of a and b, and a Born tensor is that of the atom at its site's listed position, with a row for each direction of the field. An element's sites are numbered in the structure's order.", "The structure's stability wasn't tested in HSE06.", "The remaining notes are on the crystal's structure and ground state.", "The gap in r²SCAN is typically 20 to 30% too narrow, by our tests."], "values": {"electronic_permittivity": 3.5, "refractive_index": 1.87, "principal_refractive_indices": [1.826, 1.892, 1.892], "birefringence": 0.066, "reflectance_below_the_gap": 0.092, "electronic_polarisability_Å3_per_formula_unit": 5.89, "electronic_permittivity_tensor": [[3.58, 0, 0], [0, 3.58, 0], [0, 0, 3.34]], "born_charges_e": [{"site": "In", "mean": 3.25, "tensor": [[3.45, 0, 0], [0, 3.45, 0], [0, 0, 2.85]]}, {"site": "Al", "mean": 2.97, "tensor": [[2.7, 0, 0], [0, 2.7, 0], [0, 0, 3.53]]}, {"site": "O1", "mean": -2.03, "tensor": [[-2.11, 0, 0], [0, -2.11, 0], [0, 0, -1.88]]}, {"site": "O2", "mean": -2.1, "tensor": [[-2.02, 0, 0], [0, -2.02, 0], [0, 0, -2.25]]}]}, "structure": {"cell": {"a": 3.251, "c": 11.871}, "sites": [["In", "2a", 0, 0, 0], ["Al", "2c", "1/3", "2/3", 0.25], ["O", "2b", 0, 0, 0.25], ["O", "4f", "1/3", "2/3", 0.0917]], "relaxed_in": "r²SCAN", "starting_structure": "a calculated one from the Materials Project"}, "ground_state": {"method": "r²SCAN", "program": "dft", "energy_above_hull_meV_per_atom": 32, "magnetic_order": "none"}, "notes_on_the_results": {"notes": ["The remaining notes are on the crystal's structure and ground state.", "An estimate puts this formula's other structure higher. It rests on a stored DFT result in the DFT code's r²SCAN+rVV10, shifted by a fit to the scale of the DFT code's r²SCAN. Only the shift depends on a structure that a learned potential relaxed."]}, "run_times": {"this_property": ["HSE06 single point (10 atoms, 50 k-points): 8 s on 16 vCPUs (AMD EPYC).", "HSE06 DFPT permittivity and Born charges with their ground state (10 atoms, 50 k-points, further k-points of its own for the field's response): 33 s on 16 vCPUs (AMD EPYC).", "Together these used 11 vCPU-minutes."]}}